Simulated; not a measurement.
{"formula": "InTiIrO6", "space_group": "P4_2nm", "property": "refractive index and optical absorption", "method": {"name": "r²SCAN by independent particles, moved to HSE06's gap, without excitons, local fields, phonons or spin–orbit coupling", "program": "dft", "known_error": "We have no test on magnets, and in our tests on 54 other crystals with direct gaps over 1.2 eV, it missed the refractive index measured below the gap by 3% on average."}, "notes": ["Spin–orbit coupling, which is left out, may change the gap and this spectrum.", "The onsets share the error of HSE06's gap. In our one test on a magnet of a 4d or 5d metal HSE06's gap was about 2 eV wider than the measured one, and in 44 magnetic insulators of 3d metals it missed by 0.7 eV on average.", "The remaining notes are on the crystal's structure and ground state.", "The magnetic orders were compared without spin–orbit coupling, which is strong on Ir, and can change which is lowest.", "r²SCAN can choose the wrong magnetic order, or give one to a crystal that really has none."], "caution": "Some of these results are doubtful; see the notes after them.", "values": {"refractive_index_at_long_wavelengths": 2.71, "electronic_permittivity": 7.37, "refractive_index_at_589_nm": 3.51, "refractive_index_at_589_nm_by_polarisation": {"across c": 3.76, "along c": 2.94}, "birefringence_at_long_wavelengths": 0.016, "birefringence_at_589_nm": 1.046, "abbe_number": null, "onset_of_direct_absorption_at_1_per_μm_eV": 1.69, "onset_above_band_gap_eV": 0.16, "onset_of_direct_absorption_at_10_per_μm_eV": 2.08, "direct_absorption_at_589_nm_per_μm": 14, "efficiency_of_an_ideal_solar_cell_0.5_μm_thick_by_direct_absorption_percent": 26.1}, "structure": {"cell": {"a": 4.655, "c": 9.427}, "sites": [["In", "2a", 0, 0, 0], ["Ti", "2a", 0, 0, 0.3341], ["Ir", "2a", 0, 0, 0.6665], ["O", "4c", 0.1803, 0.1803, 0.4983], ["O", "4c", 0.2032, 0.2032, 0.8211], ["O", "4c", 0.2091, 0.2091, 0.1783]], "relaxed_in": "r²SCAN", "starting_structure": "a calculated one from the Alexandria database"}, "ground_state": {"method": "r²SCAN", "program": "dft", "energy_above_hull_meV_per_atom": 58, "magnetic_order": "antiferromagnetic"}, "notes_on_the_results": {"notes": ["Every transition is moved up by 1.18 eV, which makes the least direct gap 1.64 eV, as in HSE06. The band gap in HSE06 is 1.53 eV, and without phonons nothing is absorbed between the two.", "The transition across r²SCAN's least direct gap is forbidden or nearly so: its Kane energy 2|p|²/m is under 0.01 eV. The first transition at that point whose mean Kane energy is 1 eV or more lies 1.76 eV higher.", "The polarisations' onsets lie close together: their spread, from where one reaches 1 per μm to where all do, is 0.03 eV.", "Up to 9 eV, the mean ε₂, smoothed by 0.1 eV, has peaks of 5.6 at 2.3 eV, 8.1 at 3.7 eV, 5.3 at 5.9 eV and 7.0 at 8.5 eV.", "Light of 589 nm lies above the direct gap, so the index there is the real part of a complex one, which we haven't tested and which can change fast with the wavelength. The mean index doesn't rise from 656 nm to 486, where it is 3.10 and 2.58, so it has no Abbe number.", "Sunlight (AM1.5G) offers 27.9 mA/cm² above the band gap of 1.53 eV, of which a film 500 nm thick on a mirror, with no reflection at its front, absorbs 23.1 by direct transitions. With only the radiative loss of a perfect absorber with that gap, a film's efficiency would be 26.1%. That is as uncertain as the absorption near the edge.", "The shift exceeds the gap that it corrects, so the strength of the absorption near the edge is uncertain. Where that absorption is strong, the index is uncertain too, even at long wavelengths. In a magnet one shift for all transitions is crude, and those within an ion's own shell, which colour many such crystals, are missing. If p, d or f levels of Ir form a band edge, spin–orbit coupling mixes them, which can brighten a weak or forbidden transition, though not one that parity forbids.", "The order of its spins splits polarisations that the given structure makes alike, so the spread of the onsets is unsure, and the birefringence may owe something to that order.", "HSE06 can hold up moments and open a false gap in a compound of a 4d or 5d metal that is really a metal, as many ruthenates and molybdates are.", "The remaining notes are on the crystal's structure and ground state.", "The ground state's band edges weren't searched for again with spin–orbit coupling, so its gap with that may be too wide.", "Without a U, the gap in r²SCAN of a compound with moments on an open d shell can be several times too narrow.", "By the formula's charges, its Ir has four 5d electrons, and in an octahedron spin–orbit coupling usually leaves such an ion with no moment (J = 0). So the real crystal may well have no moments on Ir, and no order of them. In our tests K₂OsBr₆ and Ba₂YIrO₆ kept their moments even with the coupling, though both are really non-magnetic (Warzanowski et al., doi:10.1103/PhysRevB.108.125120, 2023; and Hammerath et al., arXiv:1707.06027, 2017)."]}, "run_times": {"this_property": ["HSE06 single point with band energies (36 atoms, 24 k-points, bands at 5 k-points, spin-polarised): 3.9 min on 16 vCPUs (Intel Xeon).", "r²SCAN single point with independent-particle optics (36 atoms, 96 k-points, 48-point k-mesh for the optics, 291 bands, k·p interpolation between the k-points, spin-polarised): 3.6 min on 16 vCPUs (Intel Xeon).", "r²SCAN single point with independent-particle optics (36 atoms, 96 k-points, 1 k-point for the optics, 81 empty bands, spin-polarised): 80 s on 16 vCPUs (Intel Xeon).", "Together these used 2.4 vCPU-hours."]}}